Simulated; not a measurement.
{"formula": "Na2Fe2Cl7", "space_group": "P2_1", "property": "effective masses", "method": {"name": "r²SCAN+U+rVV10 without spin–orbit coupling or phonons, as the bare bands' conductivity masses, averaged over each edge's carriers at 300 K", "program": "The DFT code and BoltzTraP2 26.3.1"}, "notes": ["A carrier's mass is the harmonic mean over directions.", "The distance to the next band is the least at one k-point, among the states within 0.1 eV of the edge.", "A density-of-states mass is that of one band with both spins which would hold as many carriers.", "The moments are held in their order, which a real crystal may have lost at 300 K. Another order, even of nearly the same energy, can halve or double a heavy mass.", "Values are capped at 50 mₑ. A heavier mass is only rough, and the interpolation's noise can make it far too light.", "These masses can depend strongly on the U, and with the same U two codes differed by a quarter in one of our tests. Real carriers in such a crystal may hop as small polarons, which are left out.", "Coordinates of k are in the reciprocal axes of the conventional cell.", "The remaining notes are on the crystal's structure and ground state.", "In our tests on five chlorides and bromides, the gap in r²SCAN with a U was up to 1.5 eV too narrow.", "r²SCAN+U+rVV10 can choose the wrong magnetic order, or give one to a crystal that really has none.", "With a U, an order of the d orbitals can distort a crystal far more than it really does."], "caution": "Some of these results are doubtful; see the notes after them.", "values": {"electron_mass_mₑ": "over 50", "electron_masses_by_direction_mₑ": {"along b": 35, "at 7° from a": "over 50", "at 7° from the normal to the ab plane": "over 50"}, "electron_density_of_states_mass_mₑ": 15, "effective_density_of_conduction_states_at_300_K_per_cm3": 1.5e+21, "conduction_bottom_at": "zone-boundary point k = (0, 0, 0.5)", "distance_to_the_next_conduction_band_of_its_spin_eV": 0.0, "distance_to_the_conduction_bottom_of_the_other_spin_eV": 2.01, "hole_mass_mₑ": "over 50", "hole_masses_by_direction_mₑ": {"at 3° from a": "over 50", "along b": "over 50", "at 3° from the normal to the ab plane": "over 50"}, "hole_density_of_states_mass_mₑ": 21, "effective_density_of_valence_states_at_300_K_per_cm3": 2.3e+21, "valence_top_at": "Γ", "distance_to_the_next_valence_band_of_its_spin_eV": 0.0, "distance_to_the_valence_top_of_the_other_spin_eV": 0.86}, "structure": {"cell": {"a": 6.407, "b": 12.933, "c": 7.114, "beta": 96.57}, "sites": [["Na", "2a", 0.0754, 0, 0.1315], ["Na", "2a", 0.1741, 0.174, 0.6288], ["Fe", "2a", 0.3084, 0.4697, 0.4757], ["Fe", "2a", 0.4252, 0.7193, 0.8667], ["Cl", "2a", 0.1115, 0.5436, 0.2235], ["Cl", "2a", 0.1772, 0.6428, 0.6648], ["Cl", "2a", 0.2028, 0.3742, 0.7235], ["Cl", "2a", 0.2599, 0.8148, 0.052], ["Cl", "2a", 0.3377, 0.01, 0.4624], ["Cl", "2a", 0.3421, 0.2976, 0.2943], ["Cl", "2a", 0.4012, 0.0973, 0.9643]], "relaxed_in": "r²SCAN+U+rVV10 (U = 2.5 eV on Fe)", "starting_structure": "a calculated one from the Alexandria database"}, "ground_state": {"method": "r²SCAN+U+rVV10", "program": "dft", "energy_above_hull_meV_per_atom": 66, "magnetic_order": "ferrimagnetic"}, "notes_on_the_results": {"notes": ["Electrons, whose edge lies at the zone-boundary point k = (0, 0, 0.5): 35.1 mₑ along b, 53 at 7° from a and 150 at 7° from the normal to the ab plane, with a harmonic mean of 56. Their density-of-states mass, that of one band with both spins which would hold as many carriers as all their valleys do, is 15.0 mₑ. At the edge's own wavevector, the next band of its spin lies 0.03 eV higher. Among the states within 0.1 eV of the edge, that vertical distance falls to zero. The other spin's edge lies about 2.01 eV higher.", "Holes, whose edge lies at Γ: 160 mₑ at 3° from a, 900 along b and 3000 at 3° from the normal to the ab plane, with a harmonic mean of 400. Their density-of-states mass, that of one band with both spins which would hold as many carriers as all their valleys do, is 20.6 mₑ. At the edge's own wavevector, the next band of its spin lies 0.01 eV lower. Among the states within 0.1 eV of the edge, that vertical distance falls to zero. The other spin's edge lies about 0.86 eV lower.", "The interpolation failed our checks on a uniform k-mesh of 108 points, so these masses are from one of 720, with any finer points near the band edges.", "The remaining notes are on the crystal's structure and ground state.", "The crystal's relaxation moved far from the starting structure.", "The crystal's relaxation began in space group P2_1/c with 22 atoms in the primitive cell, and didn't keep that symmetry.", "In rougher runs, whose k-points may differ, another magnetic order lies only 0.3 meV per Fe below the one that is given, and has a gap in r²SCAN+U+rVV10 that is about 0.4 eV wider.", "Against the structure on which the magnetic orders were first compared, the lowest one's relaxation shifts atoms by up to 1.18 Å."], "on_the_method": {"known_error": "We have no test on magnets or on bands as narrow as its electrons' and holes', whose masses depend strongly on the functional and the U, and whose real carriers often hop as small polarons."}}, "run_times": {"this_property": ["r²SCAN+U+rVV10 single point with band energies, 18 runs (22 atoms, 64 k-points, spin-polarised): from 64 s (bands at 1 k-point) to 5.5 min (bands at 371 k-points) on 16 vCPUs (Intel Xeon), summing to 57 min.", "BoltzTraP2, band interpolation and Boltzmann transport, 3 runs (22 atoms, 12 bands): from 4 s (215 irreducible k-points) to 32 s (1,361 irreducible k-points) on 4 vCPUs (AMD EPYC), summing to 41 s.", "Together these used 15 vCPU-hours."]}}